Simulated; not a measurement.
{"material": "amorphous Ta₀.₆Y₀.₄O₂.₁ on 4H-SiC", "family": "amorphous insulators on GaN and silicon carbide", "design": {"channel": "4H-SiC", "host": "Ta", "guest": "Y", "share": 0.4, "nitrogen": 0}, "what": "one periodic stack of amorphous Ta₀.₆Y₀.₄O₂.₁ and 4H-SiC(0001), with two interfaces", "formula": "Ta18Y12C120H24O75Si120", "method": "Quenched from the melt with the learned potential PET-MAD, and partly relaxed in r²SCAN with the channel's inner planes held. The barriers use this stack's line-up, HSE06 edges for the channel, and dielectric-dependent PBE0 edges for the vibrating glass. The channel is two mirrored halves, whose backs are capped with hydrogen and face each other across a gap.", "check_against_measurements": {"summary": "Barriers for holes were compared with 18 photoemission values from three groups, mostly of simple oxides on GaN. A change of insulator within one group's values was 0.63 eV off, against 1.03 eV for predicting no change, but among the metal oxides alone it was hardly better than predicting no change. Barriers for electrons failed the same check (1.6 eV off, no better than no change), and oxynitrides, the interface's own dipole and the other properties are unchecked.", "properties": {"barrier for holes": {"bar": "missed, with an error in a change of 0.63 eV, where 0.5 was allowed and predicting no change gives 1.03", "least_change_taken_as_resolved": "0.65 eV"}}, "failed": {"barrier for electrons": "an error in a change of 1.63 eV, against a bar of 0.50 and 1.60 for predicting no change"}}, "known_limit": "Against 12 measured cases on GaN and SiC, ten of this method's conduction edges were within about 0.8 eV, as often high as low. MgO's was about 3 eV too low, and that of an oxide of Al and Ti 1.5 eV too high. So a change in the barrier for electrons between insulators was no better than predicting none.", "caveats": ["By our own rule, a cell is partly crystallised if its cations' strongest Bragg peak is over half a perfect crystal's. Glassy ones have 0.15 to 0.4 of it, and some lie between.", "The hybrid's gaps of these glasses can miss those of real films by about 2 eV either way. Silica's is 9.9 eV against a measured 8.9 (Afanas'ev and Stesmans, 2000), and MgO's barriers on GaN are 2.3 eV for holes and 0.1 for electrons, against a measured 1.2 and 2.8 (Supardan and colleagues, 2019)."], "quench_ps": 13.8, "partly_crystallised": false, "strongest_bragg_peak_of_the_cations": 0.243, "barriers_ev": {"electrons": 0.041, "holes": 2.581}, "r2scan_gap_at_one_k_point_ev": 2.182, "largest_force_left_ev_angstrom": 0.824, "structure_from_learned_potential": {"lattice_angstrom": [[9.228, 5.328, 0.0], [-9.228, 5.328, 0.0], [0.0, 0.0, 45.458]], "sites_fractional": [["Si", 0.9979, 0.4979, 0.6036], ["Si", 0.1617, 0.8332, 0.6027], ["Si", 0.9978, 0.9999, 0.6046], ["Si", 0.1686, 0.3358, 0.6055], ["Si", 0.336, 0.6717, 0.6033], ["Si", 0.3329, 0.1667, 0.6011], ["Si", 0.5017, 0.5085, 0.6006], ["Si", 0.664, 0.8382, 0.6045], ["Si", 0.5009, 0.0012, 0.6025], ["Si", 0.6659, 0.3334, 0.5992], ["Si", 0.8354, 0.6688, 0.6025], ["Si", 0.8327, 0.1737, 0.6048], ["C", 0.165, 0.6668, 0.5902], ["C", 0.3313, 0.9993, 0.5889], ["C", 0.166, 0.1675, 0.5901], ["C", 0.3326, 0.5027, 0.5892], ["C", 0.5003, 0.8355, 0.5883], ["C", 0.4987, 0.3368, 0.5883], ["C", 0.6697, 0.6731, 0.5893], ["C", 0.8323, 0.0047, 0.5908], ["C", 0.6669, 0.1676, 0.5881], ["C", 0.8337, 0.5014, 0.5883], ["C", 0.9986, 0.8354, 0.5885], ["C", 0.0015, 0.3344, 0.5899], ["Si", 0.1663, 0.6664, 0.548], ["Si", 0.3326, 0.9994, 0.5474], ["Si", 0.1659, 0.1666, 0.5481], ["Si", 0.3326, 0.5003, 0.5477], ["Si", 0.5003, 0.8336, 0.5475], ["Si", 0.4994, 0.3339, 0.5468], ["Si", 0.6675, 0.6686, 0.5476], ["Si", 0.833, 0.0011, 0.5486], ["Si", 0.6673, 0.1662, 0.5471], ["Si", 0.8341, 0.5005, 0.5471], ["Si", 0.9997, 0.8339, 0.5475], ["Si", 0.0003, 0.3332, 0.5482], ["C", 0.1667, 0.5, 0.5337], ["C", 0.3333, 0.8333, 0.5337], ["C", 0.1667, 1.0, 0.5337], ["C", 0.3333, 0.3333, 0.5337], ["C", 0.5, 0.6667, 0.5337], ["C", 0.5, 0.1667, 0.5337], ["C", 0.6667, 0.5, 0.5337], ["C", 0.8333, 0.8333, 0.5337], ["C", 0.6667, 1.0, 0.5337], ["C", 0.8333, 0.3333, 0.5337], ["C", 0.0, 0.6667, 0.5337], ["C", 0.0, 0.1667, 0.5337], ["Si", 0.1667, 0.5, 0.4921], ["Si", 0.3333, 0.8333, 0.4921], ["Si", 0.1667, 1.0, 0.4921], ["Si", 0.3333, 0.3333, 0.4921], ["Si", 0.5, 0.6667, 0.4921], ["Si", 0.5, 0.1667, 0.4921], ["Si", 0.6667, 0.5, 0.4921], ["Si", 0.8333, 0.8333, 0.4921], ["Si", 0.6667, 1.0, 0.4921], ["Si", 0.8333, 0.3333, 0.4921], ["Si", 0.0, 0.6667, 0.4921], ["Si", 0.0, 0.1667, 0.4921], ["C", 0.1667, 0.6667, 0.4782], ["C", 0.3333, 0.0, 0.4782], ["C", 0.1667, 0.1667, 0.4782], ["C", 0.3333, 0.5, 0.4782], ["C", 0.5, 0.8333, 0.4782], ["C", 0.5, 0.3333, 0.4782], ["C", 0.6667, 0.6667, 0.4782], ["C", 0.8333, 0.0, 0.4782], ["C", 0.6667, 0.1667, 0.4782], ["C", 0.8333, 0.5, 0.4782], ["C", 0.0, 0.8333, 0.4782], ["C", 0.0, 0.3333, 0.4782], ["Si", 0.1667, 0.6667, 0.4367], ["Si", 0.3333, 0.0, 0.4367], ["Si", 0.1667, 0.1667, 0.4367], ["Si", 0.3333, 0.5, 0.4367], ["Si", 0.5, 0.8333, 0.4367], ["Si", 0.5, 0.3333, 0.4367], ["Si", 0.6667, 0.6667, 0.4367], ["Si", 0.8333, 0.0, 0.4367], ["Si", 0.6667, 0.1667, 0.4367], ["Si", 0.8333, 0.5, 0.4367], ["Si", 0.0, 0.8333, 0.4367], ["Si", 0.0, 0.3333, 0.4367], ["C", 1.0, 0.5, 0.423], ["C", 0.1667, 0.8333, 0.423], ["C", 0.0, 0.0, 0.423], ["C", 0.1667, 0.3333, 0.423], ["C", 0.3333, 0.6667, 0.423], ["C", 0.3333, 0.1667, 0.423], ["C", 0.5, 0.5, 0.423], ["C", 0.6667, 0.8333, 0.423], ["C", 0.5, 1.0, 0.423], ["C", 0.6667, 0.3333, 0.423], ["C", 0.8333, 0.6667, 0.423], ["C", 0.8333, 0.1667, 0.423], ["Si", 1.0, 0.5, 0.3813], ["Si", 0.1667, 0.8333, 0.3813], ["Si", 0.0, 0.0, 0.3813], ["Si", 0.1667, 0.3333, 0.3813], ["Si", 0.3333, 0.6667, 0.3813], ["Si", 0.3333, 0.1667, 0.3813], ["Si", 0.5, 0.5, 0.3813], ["Si", 0.6667, 0.8333, 0.3813], ["Si", 0.5, 1.0, 0.3813], ["Si", 0.6667, 0.3333, 0.3813], ["Si", 0.8333, 0.6667, 0.3813], ["Si", 0.8333, 0.1667, 0.3813], ["C", 0.1667, 0.6667, 0.3674], ["C", 0.3333, 0.0, 0.3674], ["C", 0.1667, 0.1667, 0.3674], ["C", 0.3333, 0.5, 0.3674], ["C", 0.5, 0.8333, 0.3674], ["C", 0.5, 0.3333, 0.3674], ["C", 0.6667, 0.6667, 0.3674], ["C", 0.8333, 0.0, 0.3674], ["C", 0.6667, 0.1667, 0.3674], ["C", 0.8333, 0.5, 0.3674], ["C", 0.0, 0.8333, 0.3674], ["C", 0.0, 0.3333, 0.3674], ["H", 0.1667, 0.6667, 0.3439], ["H", 0.3333, 0.0, 0.3439], ["H", 0.1667, 0.1667, 0.3439], ["H", 0.3333, 0.5, 0.3439], ["H", 0.5, 0.8333, 0.3439], ["H", 0.5, 0.3333, 0.3439], ["H", 0.6667, 0.6667, 0.3439], ["H", 0.8333, 0.0, 0.3439], ["H", 0.6667, 0.1667, 0.3439], ["H", 0.8333, 0.5, 0.3439], ["H", 0.0, 0.8333, 0.3439], ["H", 0.0, 0.3333, 0.3439], ["Si", 0.9993, 0.5008, 0.0008], ["Si", 0.1669, 0.8377, 0.0014], ["Si", 0.9946, 0.9965, 0.9997], ["Si", 0.17, 0.3348, 0.9988], ["Si", 0.3346, 0.6678, 0.0006], ["Si", 0.336, 0.1688, 0.0007], ["Si", 0.5023, 0.505, 0.9996], ["Si", 0.665, 0.8368, 0.9998], ["Si", 0.5008, 0.9984, 0.9987], ["Si", 0.6715, 0.3396, 0.9985], ["Si", 0.8372, 0.6654, 0.001], ["Si", 0.8377, 0.1697, 0.9975], ["C", 0.1677, 0.669, 0.0132], ["C", 0.3372, 0.0024, 0.0139], ["C", 0.166, 0.165, 0.0131], ["C", 0.3343, 0.5018, 0.0137], ["C", 0.4996, 0.8344, 0.0142], ["C", 0.5028, 0.3365, 0.0131], ["C", 0.6701, 0.671, 0.0132], ["C", 0.8317, 0.0017, 0.0136], ["C", 0.6678, 0.1685, 0.0113], ["C", 0.8336, 0.4995, 0.015], ["C", 0.9998, 0.8343, 0.0146], ["C", 0.0027, 0.335, 0.0133], ["Si", 0.1668, 0.6668, 0.0553], ["Si", 0.3345, 0.0006, 0.0554], ["Si", 0.1663, 0.1663, 0.0549], ["Si", 0.3333, 0.5001, 0.0552], ["Si", 0.5002, 0.8338, 0.0555], ["Si", 0.5008, 0.3339, 0.055], ["Si", 0.6673, 0.6677, 0.0551], ["Si", 0.833, 0.0005, 0.055], ["Si", 0.6669, 0.167, 0.0542], ["Si", 0.8329, 0.4993, 0.0558], ["Si", 0.9998, 0.8337, 0.0557], ["Si", 0.0003, 0.3331, 0.0548], ["C", 0.1667, 0.5, 0.0691], ["C", 0.3333, 0.8333, 0.0691], ["C", 0.1667, 1.0, 0.0691], ["C", 0.3333, 0.3333, 0.0691], ["C", 0.5, 0.6667, 0.0691], ["C", 0.5, 0.1667, 0.0691], ["C", 0.6667, 0.5, 0.0691], ["C", 0.8333, 0.8333, 0.0691], ["C", 0.6667, 1.0, 0.0691], ["C", 0.8333, 0.3333, 0.0691], ["C", 0.0, 0.6667, 0.0691], ["C", 0.0, 0.1667, 0.0691], ["Si", 0.1667, 0.5, 0.1108], ["Si", 0.3333, 0.8333, 0.1108], ["Si", 0.1667, 1.0, 0.1108], ["Si", 0.3333, 0.3333, 0.1108], ["Si", 0.5, 0.6667, 0.1108], ["Si", 0.5, 0.1667, 0.1108], ["Si", 0.6667, 0.5, 0.1108], ["Si", 0.8333, 0.8333, 0.1108], ["Si", 0.6667, 1.0, 0.1108], ["Si", 0.8333, 0.3333, 0.1108], ["Si", 0.0, 0.6667, 0.1108], ["Si", 0.0, 0.1667, 0.1108], ["C", 0.1667, 0.6667, 0.1247], ["C", 0.3333, 0.0, 0.1247], ["C", 0.1667, 0.1667, 0.1247], ["C", 0.3333, 0.5, 0.1247], ["C", 0.5, 0.8333, 0.1247], ["C", 0.5, 0.3333, 0.1247], ["C", 0.6667, 0.6667, 0.1247], ["C", 0.8333, 0.0, 0.1247], ["C", 0.6667, 0.1667, 0.1247], ["C", 0.8333, 0.5, 0.1247], ["C", 0.0, 0.8333, 0.1247], ["C", 0.0, 0.3333, 0.1247], ["Si", 0.1667, 0.6667, 0.1662], ["Si", 0.3333, 0.0, 0.1662], ["Si", 0.1667, 0.1667, 0.1662], ["Si", 0.3333, 0.5, 0.1662], ["Si", 0.5, 0.8333, 0.1662], ["Si", 0.5, 0.3333, 0.1662], ["Si", 0.6667, 0.6667, 0.1662], ["Si", 0.8333, 0.0, 0.1662], ["Si", 0.6667, 0.1667, 0.1662], ["Si", 0.8333, 0.5, 0.1662], ["Si", 0.0, 0.8333, 0.1662], ["Si", 0.0, 0.3333, 0.1662], ["C", 1.0, 0.5, 0.1799], ["C", 0.1667, 0.8333, 0.1799], ["C", 0.0, 0.0, 0.1799], ["C", 0.1667, 0.3333, 0.1799], ["C", 0.3333, 0.6667, 0.1799], ["C", 0.3333, 0.1667, 0.1799], ["C", 0.5, 0.5, 0.1799], ["C", 0.6667, 0.8333, 0.1799], ["C", 0.5, 1.0, 0.1799], ["C", 0.6667, 0.3333, 0.1799], ["C", 0.8333, 0.6667, 0.1799], ["C", 0.8333, 0.1667, 0.1799], ["Si", 1.0, 0.5, 0.2216], ["Si", 0.1667, 0.8333, 0.2216], ["Si", 0.0, 0.0, 0.2216], ["Si", 0.1667, 0.3333, 0.2216], ["Si", 0.3333, 0.6667, 0.2216], ["Si", 0.3333, 0.1667, 0.2216], ["Si", 0.5, 0.5, 0.2216], ["Si", 0.6667, 0.8333, 0.2216], ["Si", 0.5, 1.0, 0.2216], ["Si", 0.6667, 0.3333, 0.2216], ["Si", 0.8333, 0.6667, 0.2216], ["Si", 0.8333, 0.1667, 0.2216], ["C", 0.1667, 0.6667, 0.2354], ["C", 0.3333, 0.0, 0.2354], ["C", 0.1667, 0.1667, 0.2354], ["C", 0.3333, 0.5, 0.2354], ["C", 0.5, 0.8333, 0.2354], ["C", 0.5, 0.3333, 0.2354], ["C", 0.6667, 0.6667, 0.2354], ["C", 0.8333, 0.0, 0.2354], ["C", 0.6667, 0.1667, 0.2354], ["C", 0.8333, 0.5, 0.2354], ["C", 0.0, 0.8333, 0.2354], ["C", 0.0, 0.3333, 0.2354], ["H", 0.1667, 0.6667, 0.259], ["H", 0.3333, 0.0, 0.259], ["H", 0.1667, 0.1667, 0.259], ["H", 0.3333, 0.5, 0.259], ["H", 0.5, 0.8333, 0.259], ["H", 0.5, 0.3333, 0.259], ["H", 0.6667, 0.6667, 0.259], ["H", 0.8333, 0.0, 0.259], ["H", 0.6667, 0.1667, 0.259], ["H", 0.8333, 0.5, 0.259], ["H", 0.0, 0.8333, 0.259], ["H", 0.0, 0.3333, 0.259], ["O", 0.9722, 0.9813, 0.9637], ["O", 0.1454, 0.0361, 0.9165], ["Ta", 0.0714, 0.1069, 0.8234], ["O", 0.4333, 0.8714, 0.6932], ["O", 0.3522, 0.6017, 0.8479], ["O", 0.4102, 0.1008, 0.7131], ["O", 0.4901, 0.9742, 0.9619], ["O", 0.3378, 0.6489, 0.9043], ["Y", 0.5099, 0.3745, 0.9326], ["O", 0.65, 0.7947, 0.6961], ["O", 0.1997, 0.9746, 0.7688], ["O", 0.7404, 0.3253, 0.9069], ["O", 0.0062, 0.9068, 0.8188], ["Y", 0.1814, 0.3637, 0.6887], ["O", 0.2708, 0.2135, 0.8314], ["O", 0.7308, 0.1344, 0.7714], ["O", 0.151, 0.8341, 0.6389], ["O", 0.4499, 0.1388, 0.9141], ["O", 0.6423, 0.3833, 0.6843], ["O", 0.1397, 0.719, 0.8075], ["O", 0.1764, 0.3284, 0.9633], ["O", 0.309, 0.8494, 0.9187], ["O", 0.687, 0.3646, 0.9621], ["Y", 0.3094, 0.8933, 0.7344], ["Ta", 0.1504, 0.656, 0.9015], ["O", 0.6419, 0.3345, 0.8081], ["O", 0.8477, 0.9932, 0.9048], ["O", 0.7827, 0.2385, 0.697], ["O", 0.3483, 0.6803, 0.9637], ["O", 0.7613, 0.4938, 0.7373], ["Y", 0.802, 0.7862, 0.9339], ["O", 0.8985, 0.8055, 0.694], ["O", 0.5142, 0.2341, 0.8593], ["Ta", 0.4738, 0.6141, 0.8799], ["O", 0.931, 0.4043, 0.7698], ["O", 0.6554, 0.3274, 0.6356], ["O", 0.948, 0.1002, 0.8532], ["O", 0.991, 0.9894, 0.6399], ["O", 0.9195, 0.5459, 0.6888], ["Ta", 0.9901, 0.7325, 0.6712], ["O", 0.9773, 0.4835, 0.6394], ["O", 0.0141, 0.4664, 0.9111], ["O", 0.5669, 0.5285, 0.8397], ["O", 0.2223, 0.3605, 0.7446], ["Y", 0.732, 0.7135, 0.7333], ["Y", 0.8477, 0.9826, 0.6742], ["O", 0.8588, 0.7297, 0.7772], ["Y", 0.8102, 0.2711, 0.8096], ["O", 0.0433, 0.4278, 0.717], ["O", 0.5916, 0.9811, 0.8973], ["O", 0.346, 0.1667, 0.9638], ["O", 0.7137, 0.9385, 0.8136], ["O", 0.986, 0.5061, 0.9652], ["Ta", 0.8088, 0.352, 0.6661], ["O", 0.5118, 0.5145, 0.6376], ["O", 0.0228, 0.1736, 0.7915], ["O", 0.8498, 0.6594, 0.9653], ["O", 0.4277, 0.3729, 0.7873], ["Ta", 0.4902, 0.3387, 0.8269], ["O", 0.7212, 0.147, 0.8554], ["O", 0.0029, 0.1509, 0.7023], ["O", 0.0308, 0.4118, 0.829], ["O", 0.0065, 0.6982, 0.9163], ["O", 0.5053, 0.511, 0.9643], ["Ta", 0.7519, 0.9877, 0.8708], ["O", 0.4608, 0.8743, 0.7625], ["Ta", 0.6479, 0.9304, 0.7735], ["O", 0.3523, 0.6839, 0.6386], ["O", 0.4248, 0.4362, 0.893], ["Ta", 0.0597, 0.8102, 0.7855], ["Ta", 0.8612, 0.5044, 0.9341], ["O", 0.8521, 0.1717, 0.9621], ["Y", 0.7205, 0.7353, 0.8145], ["O", 0.0767, 0.7039, 0.75], ["Ta", 0.2707, 0.0013, 0.9361], ["Ta", 0.48, 0.748, 0.6739], ["Y", 0.5338, 0.3207, 0.7279], ["Ta", 0.3815, 0.4922, 0.7652], ["O", 0.8253, 0.1939, 0.641], ["O", 0.3564, 0.1761, 0.6382], ["O", 0.8509, 0.6675, 0.6382], ["Y", 0.0171, 0.1695, 0.9359], ["O", 0.2823, 0.5664, 0.79], ["O", 0.3752, 0.3235, 0.6898], ["O", 0.1692, 0.8619, 0.9659], ["O", 0.5016, 0.0038, 0.6376], ["O", 0.5838, 0.704, 0.7768], ["Ta", 0.4754, 0.8132, 0.9362], ["Y", 0.9571, 0.2097, 0.7444], ["O", 0.654, 0.8393, 0.6404], ["O", 0.648, 0.8378, 0.9631], ["Ta", 0.4907, 0.3542, 0.6583], ["O", 0.724, 0.5558, 0.9172], ["O", 0.6637, 0.7871, 0.8612], ["Y", 0.3462, 0.989, 0.6685], ["O", 0.1786, 0.3396, 0.6407], ["O", 0.5145, 0.518, 0.7345], ["O", 0.161, 0.8238, 0.6942], ["Ta", 0.1923, 0.5857, 0.8247], ["O", 0.1534, 0.6721, 0.8617], ["Ta", 0.6015, 0.1703, 0.8874], ["O", 0.7891, 0.9455, 0.7465], ["O", 0.5844, 0.7343, 0.9144], ["O", 0.3599, 0.5834, 0.6933], ["Ta", 0.9482, 0.512, 0.7366]]}, "structure_after_r2scan": {"lattice_angstrom": [[9.228, 5.328, 0.0], [-9.228, 5.328, 0.0], [0.0, 0.0, 45.458]], "sites_fractional": [["Si", 0.9989, 0.4949, 0.6023], ["Si", 0.1643, 0.8315, 0.6029], ["Si", 0.9962, 0.9907, 0.6051], ["Si", 0.1677, 0.331, 0.6056], ["Si", 0.3335, 0.6664, 0.6028], ["Si", 0.3338, 0.1634, 0.6013], ["Si", 0.4994, 0.5043, 0.5997], ["Si", 0.6617, 0.831, 0.6045], ["Si", 0.5, 0.9948, 0.6037], ["Si", 0.664, 0.329, 0.6], ["Si", 0.834, 0.6609, 0.6028], ["Si", 0.8325, 0.1681, 0.6055], ["C", 0.1648, 0.6648, 0.5899], ["C", 0.3333, 0.997, 0.5893], ["C", 0.1639, 0.1612, 0.591], ["C", 0.3303, 0.4982, 0.5888], ["C", 0.4994, 0.8311, 0.5885], ["C", 0.4983, 0.3336, 0.5882], ["C", 0.6696, 0.6683, 0.5894], ["C", 0.8325, 0.9985, 0.5916], ["C", 0.6653, 0.1632, 0.5893], ["C", 0.8322, 0.4955, 0.5883], ["C", 0.998, 0.8295, 0.589], ["C", 0.0012, 0.3302, 0.59], ["Si", 0.1663, 0.6663, 0.5478], ["Si", 0.3331, 0.9989, 0.5476], ["Si", 0.1653, 0.1652, 0.5483], ["Si", 0.3321, 0.4995, 0.5474], ["Si", 0.5002, 0.8332, 0.5476], ["Si", 0.4995, 0.3332, 0.5467], ["Si", 0.6678, 0.668, 0.5475], ["Si", 0.8332, 0.0001, 0.5487], ["Si", 0.6668, 0.1656, 0.5477], ["Si", 0.8335, 0.4994, 0.5471], ["Si", 0.9996, 0.833, 0.5476], ["Si", 0.0003, 0.3324, 0.5482], ["C", 0.1667, 0.5, 0.5337], ["C", 0.3333, 0.8333, 0.5337], ["C", 0.1667, 1.0, 0.5337], ["C", 0.3333, 0.3333, 0.5337], ["C", 0.5, 0.6667, 0.5337], ["C", 0.5, 0.1667, 0.5337], ["C", 0.6667, 0.5, 0.5337], ["C", 0.8333, 0.8333, 0.5337], ["C", 0.6667, 1.0, 0.5337], ["C", 0.8333, 0.3333, 0.5337], ["C", 0.0, 0.6667, 0.5337], ["C", 0.0, 0.1667, 0.5337], ["Si", 0.1667, 0.5, 0.4921], ["Si", 0.3333, 0.8333, 0.4921], ["Si", 0.1667, 1.0, 0.4921], ["Si", 0.3333, 0.3333, 0.4921], ["Si", 0.5, 0.6667, 0.4921], ["Si", 0.5, 0.1667, 0.4921], ["Si", 0.6667, 0.5, 0.4921], ["Si", 0.8333, 0.8333, 0.4921], ["Si", 0.6667, 1.0, 0.4921], ["Si", 0.8333, 0.3333, 0.4921], ["Si", 0.0, 0.6667, 0.4921], ["Si", 0.0, 0.1667, 0.4921], ["C", 0.1667, 0.6667, 0.4782], ["C", 0.3333, 0.0, 0.4782], ["C", 0.1667, 0.1667, 0.4782], ["C", 0.3333, 0.5, 0.4782], ["C", 0.5, 0.8333, 0.4782], ["C", 0.5, 0.3333, 0.4782], ["C", 0.6667, 0.6667, 0.4782], ["C", 0.8333, 0.0, 0.4782], ["C", 0.6667, 0.1667, 0.4782], ["C", 0.8333, 0.5, 0.4782], ["C", 0.0, 0.8333, 0.4782], ["C", 0.0, 0.3333, 0.4782], ["Si", 0.1667, 0.6667, 0.4367], ["Si", 0.3333, 0.0, 0.4367], ["Si", 0.1667, 0.1667, 0.4367], ["Si", 0.3333, 0.5, 0.4367], ["Si", 0.5, 0.8333, 0.4367], ["Si", 0.5, 0.3333, 0.4367], ["Si", 0.6667, 0.6667, 0.4367], ["Si", 0.8333, 0.0, 0.4367], ["Si", 0.6667, 0.1667, 0.4367], ["Si", 0.8333, 0.5, 0.4367], ["Si", 0.0, 0.8333, 0.4367], ["Si", 0.0, 0.3333, 0.4367], ["C", 1.0, 0.5, 0.423], ["C", 0.1667, 0.8333, 0.423], ["C", 0.0, 0.0, 0.423], ["C", 0.1667, 0.3333, 0.423], ["C", 0.3333, 0.6667, 0.423], ["C", 0.3333, 0.1667, 0.423], ["C", 0.5, 0.5, 0.423], ["C", 0.6667, 0.8333, 0.423], ["C", 0.5, 1.0, 0.423], ["C", 0.6667, 0.3333, 0.423], ["C", 0.8333, 0.6667, 0.423], ["C", 0.8333, 0.1667, 0.423], ["Si", 1.0, 0.5, 0.3813], ["Si", 0.1667, 0.8333, 0.3813], ["Si", 0.0, 0.0, 0.3813], ["Si", 0.1667, 0.3333, 0.3813], ["Si", 0.3333, 0.6667, 0.3813], ["Si", 0.3333, 0.1667, 0.3813], ["Si", 0.5, 0.5, 0.3813], ["Si", 0.6667, 0.8333, 0.3813], ["Si", 0.5, 1.0, 0.3813], ["Si", 0.6667, 0.3333, 0.3813], ["Si", 0.8333, 0.6667, 0.3813], ["Si", 0.8333, 0.1667, 0.3813], ["C", 0.1667, 0.6667, 0.3674], ["C", 0.3333, 0.0, 0.3674], ["C", 0.1667, 0.1667, 0.3674], ["C", 0.3333, 0.5, 0.3674], ["C", 0.5, 0.8333, 0.3674], ["C", 0.5, 0.3333, 0.3674], ["C", 0.6667, 0.6667, 0.3674], ["C", 0.8333, 0.0, 0.3674], ["C", 0.6667, 0.1667, 0.3674], ["C", 0.8333, 0.5, 0.3674], ["C", 0.0, 0.8333, 0.3674], ["C", 0.0, 0.3333, 0.3674], ["H", 0.1667, 0.6667, 0.3439], ["H", 0.3333, 0.0, 0.3439], ["H", 0.1667, 0.1667, 0.3439], ["H", 0.3333, 0.5, 0.3439], ["H", 0.5, 0.8333, 0.3439], ["H", 0.5, 0.3333, 0.3439], ["H", 0.6667, 0.6667, 0.3439], ["H", 0.8333, 0.0, 0.3439], ["H", 0.6667, 0.1667, 0.3439], ["H", 0.8333, 0.5, 0.3439], ["H", 0.0, 0.8333, 0.3439], ["H", 0.0, 0.3333, 0.3439], ["Si", 0.9992, 0.4997, 0.0011], ["Si", 0.167, 0.837, 0.0013], ["Si", 0.9936, 0.9943, 0.9995], ["Si", 0.1689, 0.3323, 0.9986], ["Si", 0.3339, 0.6657, 0.0008], ["Si", 0.3365, 0.1672, 0.0007], ["Si", 0.5019, 0.5031, 0.9996], ["Si", 0.6647, 0.8354, 0.9999], ["Si", 0.5, 0.9963, 0.9986], ["Si", 0.6715, 0.3381, 0.9988], ["Si", 0.837, 0.6641, 0.0008], ["Si", 0.8371, 0.1681, 0.9978], ["C", 0.1677, 0.6682, 0.0131], ["C", 0.3371, 0.0011, 0.0139], ["C", 0.1658, 0.1631, 0.0127], ["C", 0.3336, 0.4998, 0.0135], ["C", 0.4991, 0.8326, 0.0141], ["C", 0.5027, 0.3352, 0.0132], ["C", 0.6699, 0.6697, 0.013], ["C", 0.8315, 0.0004, 0.0136], ["C", 0.6672, 0.1668, 0.0112], ["C", 0.8338, 0.4987, 0.015], ["C", 0.9995, 0.8328, 0.0144], ["C", 0.0024, 0.334, 0.0132], ["Si", 0.1668, 0.6668, 0.0553], ["Si", 0.3345, 0.0004, 0.0554], ["Si", 0.166, 0.1657, 0.0548], ["Si", 0.333, 0.4997, 0.0551], ["Si", 0.5, 0.8334, 0.0555], ["Si", 0.5007, 0.3337, 0.055], ["Si", 0.6674, 0.6676, 0.055], ["Si", 0.8329, 0.0001, 0.055], ["Si", 0.6667, 0.1666, 0.0543], ["Si", 0.8328, 0.4993, 0.0558], ["Si", 0.9996, 0.8334, 0.0556], ["Si", 0.0003, 0.333, 0.0548], ["C", 0.1667, 0.5, 0.0691], ["C", 0.3333, 0.8333, 0.0691], ["C", 0.1667, 1.0, 0.0691], ["C", 0.3333, 0.3333, 0.0691], ["C", 0.5, 0.6667, 0.0691], ["C", 0.5, 0.1667, 0.0691], ["C", 0.6667, 0.5, 0.0691], ["C", 0.8333, 0.8333, 0.0691], ["C", 0.6667, 1.0, 0.0691], ["C", 0.8333, 0.3333, 0.0691], ["C", 0.0, 0.6667, 0.0691], ["C", 0.0, 0.1667, 0.0691], ["Si", 0.1667, 0.5, 0.1108], ["Si", 0.3333, 0.8333, 0.1108], ["Si", 0.1667, 1.0, 0.1108], ["Si", 0.3333, 0.3333, 0.1108], ["Si", 0.5, 0.6667, 0.1108], ["Si", 0.5, 0.1667, 0.1108], ["Si", 0.6667, 0.5, 0.1108], ["Si", 0.8333, 0.8333, 0.1108], ["Si", 0.6667, 1.0, 0.1108], ["Si", 0.8333, 0.3333, 0.1108], ["Si", 0.0, 0.6667, 0.1108], ["Si", 0.0, 0.1667, 0.1108], ["C", 0.1667, 0.6667, 0.1247], ["C", 0.3333, 0.0, 0.1247], ["C", 0.1667, 0.1667, 0.1247], ["C", 0.3333, 0.5, 0.1247], ["C", 0.5, 0.8333, 0.1247], ["C", 0.5, 0.3333, 0.1247], ["C", 0.6667, 0.6667, 0.1247], ["C", 0.8333, 0.0, 0.1247], ["C", 0.6667, 0.1667, 0.1247], ["C", 0.8333, 0.5, 0.1247], ["C", 0.0, 0.8333, 0.1247], ["C", 0.0, 0.3333, 0.1247], ["Si", 0.1667, 0.6667, 0.1662], ["Si", 0.3333, 0.0, 0.1662], ["Si", 0.1667, 0.1667, 0.1662], ["Si", 0.3333, 0.5, 0.1662], ["Si", 0.5, 0.8333, 0.1662], ["Si", 0.5, 0.3333, 0.1662], ["Si", 0.6667, 0.6667, 0.1662], ["Si", 0.8333, 0.0, 0.1662], ["Si", 0.6667, 0.1667, 0.1662], ["Si", 0.8333, 0.5, 0.1662], ["Si", 0.0, 0.8333, 0.1662], ["Si", 0.0, 0.3333, 0.1662], ["C", 1.0, 0.5, 0.1799], ["C", 0.1667, 0.8333, 0.1799], ["C", 0.0, 0.0, 0.1799], ["C", 0.1667, 0.3333, 0.1799], ["C", 0.3333, 0.6667, 0.1799], ["C", 0.3333, 0.1667, 0.1799], ["C", 0.5, 0.5, 0.1799], ["C", 0.6667, 0.8333, 0.1799], ["C", 0.5, 1.0, 0.1799], ["C", 0.6667, 0.3333, 0.1799], ["C", 0.8333, 0.6667, 0.1799], ["C", 0.8333, 0.1667, 0.1799], ["Si", 1.0, 0.5, 0.2216], ["Si", 0.1667, 0.8333, 0.2216], ["Si", 0.0, 0.0, 0.2216], ["Si", 0.1667, 0.3333, 0.2216], ["Si", 0.3333, 0.6667, 0.2216], ["Si", 0.3333, 0.1667, 0.2216], ["Si", 0.5, 0.5, 0.2216], ["Si", 0.6667, 0.8333, 0.2216], ["Si", 0.5, 1.0, 0.2216], ["Si", 0.6667, 0.3333, 0.2216], ["Si", 0.8333, 0.6667, 0.2216], ["Si", 0.8333, 0.1667, 0.2216], ["C", 0.1667, 0.6667, 0.2354], ["C", 0.3333, 0.0, 0.2354], ["C", 0.1667, 0.1667, 0.2354], ["C", 0.3333, 0.5, 0.2354], ["C", 0.5, 0.8333, 0.2354], ["C", 0.5, 0.3333, 0.2354], ["C", 0.6667, 0.6667, 0.2354], ["C", 0.8333, 0.0, 0.2354], ["C", 0.6667, 0.1667, 0.2354], ["C", 0.8333, 0.5, 0.2354], ["C", 0.0, 0.8333, 0.2354], ["C", 0.0, 0.3333, 0.2354], ["H", 0.1667, 0.6667, 0.259], ["H", 0.3333, 0.0, 0.259], ["H", 0.1667, 0.1667, 0.259], ["H", 0.3333, 0.5, 0.259], ["H", 0.5, 0.8333, 0.259], ["H", 0.5, 0.3333, 0.259], ["H", 0.6667, 0.6667, 0.259], ["H", 0.8333, 0.0, 0.259], ["H", 0.6667, 0.1667, 0.259], ["H", 0.8333, 0.5, 0.259], ["H", 0.0, 0.8333, 0.259], ["H", 0.0, 0.3333, 0.259], ["O", 0.9676, 0.9766, 0.9635], ["O", 0.1544, 0.0364, 0.9171], ["Ta", 0.0789, 0.06, 0.8229], ["O", 0.3689, 0.8252, 0.6934], ["O", 0.3457, 0.5874, 0.8481], ["O", 0.437, 0.1024, 0.7151], ["O", 0.4861, 0.9695, 0.9618], ["O", 0.337, 0.6463, 0.9037], ["Y", 0.5103, 0.3699, 0.933], ["O", 0.6399, 0.8523, 0.6979], ["O", 0.1863, 0.9419, 0.7761], ["O", 0.7517, 0.3157, 0.9088], ["O", 0.9796, 0.8539, 0.821], ["Y", 0.1854, 0.3693, 0.6888], ["O", 0.2786, 0.1663, 0.8328], ["O", 0.7521, 0.1315, 0.7821], ["O", 0.1591, 0.842, 0.6392], ["O", 0.4582, 0.1356, 0.9131], ["O", 0.6462, 0.4288, 0.6835], ["O", 0.0503, 0.6327, 0.8075], ["O", 0.1719, 0.3217, 0.9632], ["O", 0.3094, 0.8446, 0.9184], ["O", 0.688, 0.363, 0.9623], ["Y", 0.3028, 0.8967, 0.7359], ["Ta", 0.1522, 0.6545, 0.9002], ["O", 0.6291, 0.3403, 0.8041], ["O", 0.8488, 0.9875, 0.9025], ["O", 0.8191, 0.3239, 0.6981], ["O", 0.3467, 0.6753, 0.9637], ["O", 0.768, 0.4959, 0.7362], ["Y", 0.7991, 0.781, 0.9334], ["O", 0.8658, 0.8213, 0.693], ["O", 0.543, 0.2414, 0.8588], ["Ta", 0.4725, 0.6035, 0.88], ["O", 0.9367, 0.3844, 0.7625], ["O", 0.6536, 0.3317, 0.637], ["O", 0.9563, 0.0735, 0.8503], ["O", 0.9829, 0.96, 0.6418], ["O", 0.939, 0.6032, 0.6869], ["Ta", 0.9917, 0.7948, 0.6691], ["O", 0.9816, 0.4801, 0.6385], ["O", 0.0218, 0.4662, 0.9108], ["O", 0.5595, 0.5137, 0.8432], ["O", 0.215, 0.3629, 0.7458], ["Y", 0.715, 0.7266, 0.7312], ["Y", 0.8341, 0.0095, 0.6722], ["O", 0.8378, 0.7231, 0.7744], ["Y", 0.8234, 0.3126, 0.8083], ["O", 0.0976, 0.4925, 0.7095], ["O", 0.5935, 0.9717, 0.895], ["O", 0.353, 0.1657, 0.9639], ["O", 0.697, 0.9131, 0.8193], ["O", 0.9865, 0.5038, 0.9653], ["Ta", 0.8253, 0.4229, 0.665], ["O", 0.504, 0.5138, 0.6365], ["O", 0.0462, 0.127, 0.7894], ["O", 0.8488, 0.6569, 0.9649], ["O", 0.3992, 0.3812, 0.794], ["Ta", 0.483, 0.326, 0.8282], ["O", 0.7411, 0.1505, 0.8552], ["O", 0.9911, 0.1641, 0.7038], ["O", 0.0421, 0.3845, 0.8281], ["O", 0.0077, 0.6938, 0.9159], ["O", 0.506, 0.5077, 0.9643], ["Ta", 0.7586, 0.9807, 0.867], ["O", 0.4659, 0.9027, 0.7662], ["Ta", 0.6402, 0.9267, 0.7789], ["O", 0.3426, 0.6749, 0.6382], ["O", 0.4156, 0.4254, 0.8944], ["Ta", 0.0275, 0.766, 0.7839], ["Ta", 0.8638, 0.5005, 0.9342], ["O", 0.8513, 0.1688, 0.9623], ["Y", 0.7089, 0.7131, 0.8158], ["O", 0.0669, 0.693, 0.7475], ["Ta", 0.2792, 0.0003, 0.9362], ["Ta", 0.4728, 0.7532, 0.6724], ["Y", 0.5473, 0.3308, 0.7265], ["Ta", 0.373, 0.495, 0.7671], ["O", 0.8282, 0.1768, 0.6414], ["O", 0.3603, 0.1746, 0.6381], ["O", 0.8467, 0.6482, 0.6387], ["Y", 0.012, 0.1644, 0.9358], ["O", 0.2775, 0.5853, 0.7889], ["O", 0.3665, 0.3019, 0.6907], ["O", 0.1715, 0.8622, 0.9657], ["O", 0.4969, 0.9866, 0.6394], ["O", 0.5682, 0.7054, 0.7786], ["Ta", 0.4729, 0.8052, 0.9362], ["Y", 0.9654, 0.189, 0.7497], ["O", 0.6481, 0.8289, 0.6407], ["O", 0.6469, 0.8363, 0.963], ["Ta", 0.4826, 0.3589, 0.6582], ["O", 0.7244, 0.5479, 0.9168], ["O", 0.665, 0.7696, 0.8636], ["Y", 0.3516, 0.9978, 0.6701], ["O", 0.1805, 0.3311, 0.641], ["O", 0.5115, 0.5132, 0.7385], ["O", 0.1467, 0.8908, 0.6954], ["Ta", 0.1827, 0.5701, 0.8252], ["O", 0.1545, 0.671, 0.8599], ["Ta", 0.6144, 0.1648, 0.8878], ["O", 0.7792, 0.9439, 0.751], ["O", 0.5767, 0.7188, 0.9157], ["O", 0.406, 0.5769, 0.6886], ["Ta", 0.9507, 0.5009, 0.7297]]}, "definitions": "The barrier for holes is the channel's valence edge less the insulator's, and that for electrons is the insulator's conduction edge less the channel's. By our own rule, the glass's valence edge passes over one filled level for every 20 anions, which in oxides usually puts it 0.2 to 0.7 eV under the highest, and with nitrogen can put it further. Its conduction edge passes over up to as many empty levels that are spread over fewer than ten atoms.", "run_times": ["r²SCAN and HSE06 on the channel's crystal (8 atoms): 8 s on 16 vCPUs (Intel Xeon).", "melt, quench and vibrations of the glass with PET-MAD, 6 runs (99 atoms): 1,060 to 2,200 s each on 4 vCPUs (AMD EPYC, Intel Xeon).", "r²SCAN relaxation of the glass in the DFT code, 6 runs (99 atoms): 220 to 513 s each on 16 vCPUs (AMD EPYC, Intel Xeon).", "levels of the glass in the DFT code, once with HSE06 and twice with dielectric-dependent PBE0, 6 runs (99 atoms): 176 to 459 s each on 16 vCPUs (AMD EPYC, Intel Xeon).", "melt and quench of the insulator on the channel with PET-MAD, 10 runs (273 atoms): 1,175 to 2,125 s each on 16 vCPUs (AMD EPYC, Intel Xeon).", "r²SCAN relaxation of the stack in the DFT code, 10 runs (369 atoms): 215 to 579 s each on 16 vCPUs (AMD EPYC, Intel Xeon)."]}